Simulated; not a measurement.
{"formula": "RbK2CrF8", "space_group": "P2/m", "property": "Bader charges", "method": {"name": "r²SCAN+U (U = 1 eV on Cr), with Bader's analysis of the density", "program": "our DFT code", "known_error": "In our tests on over 100 crystals, our DFT code's and VASP's mean charges of an element differed by 0.01 e in the median, and by about 0.3 e at most, in perchlorates, where our DFT code's match a calculation with all the electrons."}, "notes": ["Sites are numbered by element in the order of the structure's list, and are given only where an element's atoms differ by 0.05 e or more.", "A Bader charge is not an oxidation state: in a salt it's usually smaller, and in an alloy it also counts how the atoms share the space.", "Our own script averages the atoms' charges, and gives any maximum of the density on a bond between two like atoms of a non-metal or metalloid to those atoms.", "The remaining notes are on the crystal's structure and ground state.", "In our tests on five chlorides and bromides, the gap in r²SCAN with a U was up to 1.5 eV too narrow. We have tested no fluoride, whose gap may be several eV too narrow.", "r²SCAN+U can choose the wrong magnetic order, or give one to a crystal that really has none."], "values": {"mean_charges_e": {"Rb": 0.94, "K": 0.9, "Cr": 2.32, "F": -0.63}, "charges_of_unlike_sites_e": {"F1": -0.73, "F2": -0.45, "F3": -0.68}, "mean_basin_volumes_Å3": {"Rb": 28.4, "K": 17.6, "Cr": 6.3, "F": 15.5}}, "structure": {"cell": {"a": 4.718, "b": 5.436, "c": 7.862, "beta": 103.73}, "sites": [["Rb", "1a", 0, 0, 0], ["K", "2n", 0.3888, 0.5, 0.6914], ["Cr", "1c", 0, 0, 0.5], ["F", "2m", 0.3069, 0, 0.7005], ["F", "2n", 0.2875, 0.5, 0.9978], ["F", "4o", 0.1702, 0.2374, 0.3964]], "relaxed_in": "r²SCAN+U (U = 1 eV on Cr)", "starting_structure": "a calculated one from the Alexandria database"}, "ground_state": {"method": "r²SCAN+U", "program": "our DFT code", "energy_above_hull_meV_per_atom": 24, "magnetic_order": "antiferromagnetic"}, "notes_on_the_results": {"notes": ["The remaining notes are on the crystal's structure and ground state.", "The crystal's relaxation began in space group P-1 with 12 atoms in the primitive cell, and ended within 0.03 Å of the higher symmetry of space group P2/m."]}, "run_times": {"this_property": ["Our DFT code, r²SCAN+U single point with Bader charges (24 atoms, 100 k-points, spin-polarised): 63 s on 16 vCPUs (Intel Xeon)."]}}